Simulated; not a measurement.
{"formula": "Ho2Zn17", "space_group": "R-3m", "property": "surface energy and work function", "of": {"face": "(0 0 0 1)", "terminations": ["Zn, with 3 Zn at 0.69 Å beneath it as cut", "Ho2Zn6, with Zn at 1.29 Å beneath it as cut"]}, "method": {"name": "r²SCAN on a slab", "program": "our DFT code", "known_error": "In our r²SCAN tests, work functions were 0.2 eV too low on average and up to 0.7 (37 faces of 16 crystals), and five elements' mean surface energies within 21% of measurement; compounds' are untested."}, "notes": ["The surface stress is rough: in our test on one face of a metal, it went from 0.8 to 1.9 N/m with the mesh and the thickness.", "The cut breaks 37.0 Zn–Zn (2.54 to 2.92 Å) and 19.3 Ho–Zn (3.05 to 3.39 Å) bonds per nm², for the two new faces together.", "The slab's two sides differ, so its energy and stress are their means, and any pair of numbers is in the order of the terminations.", "The slab is bare and stoichiometric. A learned potential (PET-OMat) chose its cut and starting positions, from which r²SCAN relaxed it, with its middle held. A reconstruction may have been missed, and no other thickness was tried.", "The remaining notes are on the crystal's structure and ground state.", "Ho is calculated as trivalent, with its 4f electrons held in the core, so their moment and levels are left out. Its PAW file is pslibrary's, regenerated with an added f projector that was set by agreement with VASP."], "caution": "Some of these results are doubtful; see the notes after them.", "structure": {"cell": {"a": 8.827, "c": 12.944}, "sites": [["Ho", "6c", 0, 0, 0.335], ["Zn", "6c", 0, 0, 0.0994], ["Zn", "9d", 0.5, 0, 0.5], ["Zn", "18f", 0.2967, 0, 0], ["Zn", "18h", 0.1622, 0.8378, 0.4862]], "relaxed_in": "r²SCAN", "starting_structure": "a measured one from the Crystallography Open Database", "slab": {"atoms": 57, "thickness_A": 12.9, "surface_cell": {"a": 8.83, "b": 8.83, "gamma": 120.0}}}, "values": {"mean_surface_energy_J_per_m2": 1.18, "work_function_eV": [4.42, 4.34], "mean_tensile_surface_stress_averaged_over_directions_N_per_m": 1.9, "outer_atoms_move_out_from_slab_middle_A": [{"Zn": -0.23}, {"Ho": -0.14, "Zn": 0.14}]}, "ground_state": {"method": "r²SCAN", "program": "our DFT code", "energy_above_hull_meV_per_atom": 0, "magnetic_order_without_4f_moments": "none"}, "notes_on_the_results": {"notes": ["Relaxing moves Zn atoms by up to 1.3 Å, so the values are of a face that has rearranged, and may no longer end as it was cut.", "Another cut of this face gives 1.27 J/m², as the mean of its two sides."]}, "run_times": {"this_property": ["The learned potential PET-OMat, first guess at the structure, which DFT may not use (19 atoms): 12 s on 4 vCPUs (AMD EPYC).", "The learned potential PET-OMat, screening and relaxations of candidate slabs, 3 runs (at most 112 atoms): from 38 s (1 face) to 5.3 min (12 faces) on 16 vCPUs, summing to 8.1 min.", "Our DFT code, r²SCAN relaxation in a fixed cell, 7 runs (cell with vacuum): from 1.8 min (38 atoms, 36 k-points, 5 steps) to 4.4 min (57 atoms, 30 k-points, 5 steps) on 16 vCPUs (Intel Xeon), summing to 19 min.", "Our DFT code, r²SCAN single point, 11 runs: from 83 s (57 atoms, 49 k-points, cell with vacuum) to 6.1 min (76 atoms, 45 k-points, cell with vacuum) on 16 vCPUs (Intel Xeon), summing to 31 min.", "Together these used 15 vCPU-hours.", "These runs were for 7 cuts of its faces together."]}}